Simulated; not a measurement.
{"stack_from_the_bottom_up": "MoSi2(110) | about 7.5 H atoms per nm² | MoSi2(110)", "subject": "The electrical resistance and the adhesion of a join that holds foreign atoms, such as an etch, a precursor or the air leaves, as at the floor of a via in a chip's wiring.", "series": ["Conductors on both sides of about 7.5 H atoms per nm² (what changes is the conductor)", "About 7.5 foreign atoms per nm² between two crystals of MoSi2(110) (what changes is their element)"], "method": {"structure": "Plane-wave PAW r²SCAN in our DFT code, at 0 K, with a smooth cutoff centred on 510 eV and no spin–orbit coupling. The slab has 122 atoms and 71 Å², with vacuum beyond it and a dipole correction. Its crystals share one plane lattice, at which each bulk was relaxed along the normal. Each lead's outer planes keep that bulk's spacing, and the upper ones move as one block. The rest was relaxed with 12 k-points in the plane and 0.2 eV of Gaussian smearing, without spin.", "search": "The learned potentials PET-MAD-XS and PET-MAD proposed forms, in 2,160 relaxations and short anneals. Those varied each crystal's translation and twin, the foreign atoms' places, those of a compound's unlike atoms, and the number of each lead's atoms at its face (by whole formula units), which come from or go to its bulk. The first, independent searches ended 0.00, 0.08, 0.08 and 0.12 J/m² over PET-MAD's lowest, and others went on from their forms, so a lower one may well exist. r²SCAN relaxed 13 forms, and the lowest that kept both leads' crystals whole is given. The faces, their orientation and the repeat were chosen, and the foreign atoms were kept at the join and from forming a gas's molecules, so their loss wasn't tried.", "resistance": "Landauer transmission at zero bias between two semi-infinite perfect crystals, from plane-wave PAW DFT in our DFT code, in r²SCAN, PBEsol and LAK (the meta-GGA of Lebeda, Aschebrock and Kümmel), all on one structure. The junction's potential comes from a slab of 242 atoms, with about 15 Å or more of each crystal, k-points that span 38 Å or more, a Gaussian smearing of 0.1 eV and no search for lower electronic states. Each crystal's potential comes from a bulk run of its own. The plane waves fade out smoothly around 510 eV in r²SCAN, 480 eV in PBEsol and 570 eV in LAK. The conductance per area, G, is averaged over the electrons' energies at 300 K, with the atoms at rest, and is summed over 779 inequivalent k-points in r²SCAN, which the program refined. With G₁ and G₂ the perfect crystals' ballistic conductances, the specific resistance is 1/G − (1/G₁ + 1/G₂)/2, a formula that takes the arriving electrons' directions to be randomised. 1 fΩ m² is 10⁻¹⁵ Ω m².", "adhesion": "The work of separation is the least that was found for a cut at the join, with the foreign atoms free to take any place on either face, so a fast crack may need more. The leads' atoms only relax after each such move, though that can rebuild a face. None comes from or goes to the bulk on parting, so the faces keep any vacancies of the join. The potentials relaxed 1,112 partings, and r²SCAN their best 6. Those came from two independent searches, whose works differed by 0.02 J/m² (0.5%). They tried other places for the foreign atoms only in cuts that ran among them or within about a plane of the nearest, though then from any depth, and only relaxed the other cuts. Each half keeps the stack's plane lattice, and was shaken and relaxed by r²SCAN, with no other search for reconstructions. The energies are single points with 28 k-points and 0.15 eV of smearing, extrapolated to none, each with a search for lower electronic states, which tries other magnetic orders in r²SCAN only. PBEsol and RPBE use r²SCAN's structures, scaled evenly to their own mean volume of the two leads."}, "checks_and_errors": {"resistance": "This method missed its lab check. On sharp joins of 27 pairs of elemental metals, the main method differed from the resistances measured in cold, mostly sputtered multilayers by a factor of 1.8 on average, with 16 too high, and several off by over threefold. A magnet counted by a quarter of the sum of its two spins' resistances. Without the 4 pairs that mix most in those samples the mean factor was 1.6. Where two pairs' measurements differ by over 75%, it ordered them rightly 83% of the time. Through a layer of h-BN it was many orders of magnitude under the one measurement, whose transferred sheet may not have been in clean contact. We found no usable measurement for a conducting liner, a residue or a compound's join. As a second code, SIESTA with TBtrans repeated 88 of our smaller junctions in PBEsol, on the same structures and by the same formula. Of those, 53 had a liner or residue, and 81 were drawn at random. It gave no result on 2 more. It hadn't finished 2 more. Our DFT code's whole resistance differed from SIESTA's by a median 1.9%, and by at most 17%.", "adhesion": "Works of adhesion missed our lab check, on 12 similar pairs, nearly all with Cu. Clean cells at 0 K differed from the measurements, most of which were made hot, by 99% of their size on average (10 too high).", "our_tests_of_these_stacks": "In 12 stacks, longer leads with refined k-points moved the resistance by under 4%, but by 9% through graphene. In eight, denser k-points moved the work by under 1%. The structure is far less sure. Nearly tied forms have differed twofold in resistance. In ten such joins a repeat of 1.6 to 2 times the area, with nearly the same amount, changed the resistance by a median 11% and by up to 33%. It changed the work by a median 11% and by up to 43%, except that the weakest join's doubled. Those changes include any misses of the searches. In 12 drawn at random, a search of twice the effort from another seed ended over 0.01 J/m² lower twice and higher twice, by up to 0.09 J/m² (about 4% of a typical work). ", "limits": "A join with foreign atoms is in the lowest form that was found with the conductors' faces free to rearrange, and not as a process would leave it. Leads of one conductor are aligned or twinned, so their clean join has no ordinary grain boundary and little or no resistance, whereas two conductors' has its own. The repeat is too small for wide islands. Semilocal functionals can make an oxide or a halide conduct too well."}, "layers_in_r²SCAN": {"lower MoSi2": {"crystal": "C11b", "surface_cells": 4, "principal_strains_in_the_plane_percent": [0.0, 0.0], "strain_along_the_normal_percent": 0.0}, "H": {"atoms": {"H": 5}, "atoms_per_nm2": 7.1, "range_of_their_heights_A": 2.15}, "upper MoSi2": {"crystal": "C11b", "surface_cells": 4, "principal_strains_in_the_plane_percent": [0.0, 0.0], "strain_along_the_normal_percent": 0.0, "least_angle_between_its_closest_rows_and_those_of_the_crystal_below_deg": 0}, "the_conductor's_atoms_at_the_join_beyond_two_perfect_faces": -3}, "resistance": {"by_method": {"r²SCAN": {"specific_resistance_fOhm_m2": 13.7, "conductance_per_fOhm_m2": 0.04425, "perfect_crystal's_ballistic_conductance_per_fOhm_m2": 0.113, "percent_of_channels_reflected": 60.8, "program's_estimate_of_the_k_sum's_error_in_the_conductance_percent": 0.9}, "PBEsol": {"specific_resistance_fOhm_m2": 12.9, "conductance_per_fOhm_m2": 0.04717, "perfect_crystal's_ballistic_conductance_per_fOhm_m2": 0.121, "percent_of_channels_reflected": 61.1, "program's_estimate_of_the_k_sum's_error_in_the_conductance_percent": 1.0}, "LAK": {"specific_resistance_fOhm_m2": 14.8, "conductance_per_fOhm_m2": 0.04097, "perfect_crystal's_ballistic_conductance_per_fOhm_m2": 0.104, "percent_of_channels_reflected": 60.7, "program's_estimate_of_the_k_sum's_error_in_the_conductance_percent": 0.8}}, "range_across_methods_as_percent_of_their_mean": 13.5, "what_it_adds_to_a_via_of_10_by_10_nm_in_r²SCAN_ohm": 137}, "adhesion": {"the weakest cut": {"work_of_separation_J_m2": {"r²SCAN": 3.32, "PBEsol": 3.72, "RPBE": 2.86}, "H_atoms_on_each_half": {"lower": 0, "upper": 5}, "outer_layers_of_each_relaxed_half_ending_at_its_face": {"lower": "8 Si + 4 Mo / 8 Si + 4 Mo", "upper": "8 Si + 4 Mo / 6 Si + 3 Mo / 5 H (over 0.7 Å)"}, "work_functions_of_the_parted_faces_in_r²SCAN_eV": {"lower half": 4.12, "upper half": 4.73}}}, "other_low_forms": [{"r²SCAN_energy_over_the_given_form_J_m2": 0.021, "r²SCAN_specific_resistance_fOhm_m2": 14.2, "doubts": ["Some of these results are doubtful; see the notes after them."], "notes_on_the_results": {"doubts": ["In r²SCAN: a crystal has few channels. "]}}, {"r²SCAN_energy_over_the_given_form_J_m2": 0.037, "r²SCAN_specific_resistance_fOhm_m2": 13.3, "doubts": ["Some of these results are doubtful; see the notes after them."], "notes_on_the_results": {"doubts": ["In r²SCAN: a crystal has few channels. "]}}], "with_copper_for_comparison": {"Cu(111) | about 7.5 H atoms per nm² | Cu(111)": {"specific_resistance_fOhm_m2": {"r²SCAN": 0.146, "PBEsol": 0.135, "LAK": 0.157}, "work_of_separation_J_m2": {"r²SCAN": 2.2, "PBEsol": 2.46, "RPBE": 1.49}}}, "bonds_and_charges_in_r²SCAN": {"H": {"its_atoms": {"H": {"atoms": 5, "mean_bader_charge_e": -0.38}}, "their_neighbours": {"H-H": {"shortest_A": 2.0}, "H-Si": {"shortest_A": 1.8}, "H-Mo": {"shortest_A": 1.76, "within_2.11_A": {"for_each_atom": 1.4, "mean_A": 1.84}}}, "the_leads'_atoms_within_its_range_of_heights": {"Si": {"atoms": 6, "mean_bader_charge_e": -0.04}, "Mo": {"atoms": 3, "mean_bader_charge_e": 0.23}}, "the_leads'_atoms_that_it_touches_beyond_that_range": {"Mo": {"atoms": 4, "mean_bader_charge_e": 0.24}}}, "the leads' deeper relaxed planes": {"lower MoSi2": {"Si": {"atoms": 16, "mean_bader_charge_e": -0.08}, "Mo": {"atoms": 8, "mean_bader_charge_e": 0.16}}, "upper MoSi2": {"Mo": {"atoms": 6, "mean_bader_charge_e": 0.16}, "Si": {"atoms": 16, "mean_bader_charge_e": -0.05}}}, "net_bader_charge_e_per_nm2": {"H": -2.7}}, "notes": ["From the bottom up, the repeat's layers of atoms around the H are 8 Si + 4 Mo / 8 Si + 4 Mo / 6 Si + 3 H + 3 Mo (over 1.1 Å) / 2 H / 8 Si + 4 Mo / 8 Si + 4 Mo, with 2.3, 2.1, 1.1, 1.3 and 2.3 Å between their mean heights. The plane there that the fewest bonds between the leads' atoms cross has 75% as many as in the lower crystal, counting a bond as fading from 2.68 to 3.0 Å.", "In r²SCAN, PBEsol and LAK: a crystal has few channels. ", "r²SCAN found moments of up to 0.6 μB in the upper half, counting the slab's far faces.", "PBEsol found moments of up to 0.3 μB in the upper half, counting the slab's far faces.", "RPBE found moments of up to 0.5 μB in the upper half, counting the slab's far faces."], "structure": {"about": "The relaxed slab. Its first 24 atoms and its next 24 are perfect crystal, which the lower and the upper lead continue.", "cell_A": [[9.0348, 0.0, 0.0], [4.4961, 7.8366, 0.0], [0.0, 0.0, 34.0]], "atoms_A": [["Si", 2.268, 1.314, 8.764], ["Si", 9.034, 5.232, 8.764], ["Si", 6.786, 1.314, 8.764], ["Si", 4.517, 5.232, 8.764], ["Si", 9.014, 2.604, 8.764], ["Si", 6.745, 6.523, 8.764], ["Si", 4.497, 2.604, 8.764], ["Si", 11.262, 6.523, 8.764], ["Mo", 0.0, 0.0, 8.764], ["Mo", 6.765, 3.918, 8.764], ["Mo", 4.517, 0.0, 8.764], ["Mo", 2.248, 3.918, 8.764], ["Si", 10.169, 3.273, 6.5], ["Si", 7.899, 7.191, 6.5], ["Si", 5.651, 3.273, 6.5], ["Si", 12.417, 7.191, 6.5], ["Si", 7.88, 4.564, 6.5], ["Si", 1.114, 0.645, 6.5], ["Si", 3.362, 4.564, 6.5], ["Si", 5.632, 0.645, 6.5], ["Mo", 7.9, 1.959, 6.5], ["Mo", 5.631, 5.877, 6.5], ["Mo", 3.383, 1.959, 6.5], ["Mo", 10.148, 5.877, 6.5], ["Mo", 5.605, 5.917, 24.588], ["Mo", 7.874, 1.998, 24.588], ["Mo", 10.122, 5.917, 24.588], ["Mo", 3.357, 1.998, 24.588], ["Si", 5.625, 3.312, 24.588], ["Si", 12.391, 7.23, 24.588], ["Si", 10.143, 3.312, 24.588], ["Si", 7.873, 7.23, 24.588], ["Si", 3.336, 4.603, 24.588], ["Si", 5.606, 0.685, 24.588], ["Si", 7.854, 4.603, 24.588], ["Si", 1.088, 0.685, 24.588], ["Mo", 9.009, 0.039, 26.852], ["Mo", 6.739, 3.958, 26.852], ["Mo", 4.491, 0.039, 26.852], ["Mo", 11.257, 3.958, 26.852], ["Si", 4.49, 5.271, 26.852], ["Si", 6.76, 1.353, 26.852], ["Si", 9.008, 5.271, 26.852], ["Si", 2.242, 1.353, 26.852], ["Si", 11.236, 6.562, 26.852], ["Si", 4.471, 2.644, 26.852], ["Si", 6.719, 6.562, 26.852], ["Si", 8.988, 2.644, 26.852], ["Si", 10.192, 3.222, 15.607], ["Si", 7.893, 7.188, 15.482], ["Si", 5.642, 3.28, 15.563], ["Si", 11.205, 6.521, 17.807], ["Si", 7.897, 4.543, 15.536], ["Si", 12.413, 7.195, 15.544], ["Si", 3.367, 4.567, 15.577], ["Si", 5.647, 0.635, 15.582], ["Mo", 7.894, 1.952, 15.544], ["Mo", 5.635, 5.894, 15.53], ["Mo", 3.419, 1.956, 15.503], ["Mo", 10.111, 5.894, 15.552], ["Si", 9.025, 5.234, 13.283], ["Si", 2.254, 1.311, 13.285], ["Si", 4.52, 5.233, 13.307], ["Si", 6.782, 1.313, 13.302], ["Si", 6.735, 6.529, 13.277], ["Si", 9.014, 2.605, 13.309], ["Si", 11.262, 6.53, 13.293], ["Si", 4.504, 2.601, 13.303], ["Mo", 6.767, 3.917, 13.276], ["Mo", -0.002, 0.004, 13.283], ["Mo", 11.274, 3.925, 13.305], ["Mo", 4.513, -0.004, 13.276], ["Si", 7.899, 7.192, 11.027], ["Si", 10.166, 3.272, 11.037], ["Si", 12.416, 7.191, 11.035], ["Si", 5.648, 3.272, 11.029], ["Si", 1.114, 0.648, 11.026], ["Si", 7.881, 4.563, 11.027], ["Si", 5.634, 0.648, 11.025], ["Si", 3.363, 4.565, 11.038], ["Mo", 5.63, 5.877, 11.019], ["Mo", 7.899, 1.959, 11.021], ["Mo", 10.149, 5.876, 11.019], ["Mo", 3.381, 1.963, 11.02], ["Mo", 8.942, 0.034, 17.804], ["Mo", 6.751, 3.926, 17.805], ["Mo", 11.274, 3.99, 17.81], ["Si", 4.514, 5.265, 17.811], ["Si", 6.747, 1.353, 17.807], ["Si", 1.14, 0.639, 15.645], ["Si", 9.048, 5.227, 17.812], ["Si", 4.4, 2.602, 17.809], ["Si", 9.018, 2.606, 17.813], ["Mo", 7.864, 1.993, 20.07], ["Mo", 5.621, 5.927, 20.087], ["Mo", 3.381, 1.974, 20.104], ["Mo", 10.11, 5.921, 20.07], ["Si", 12.381, 7.216, 20.057], ["Si", 5.628, 3.311, 20.06], ["Si", 7.89, 7.202, 20.128], ["Si", 10.161, 3.277, 20.008], ["Si", 5.618, 0.666, 20.027], ["Si", 3.353, 4.591, 20.041], ["Si", 1.069, 0.718, 20.076], ["Si", 7.845, 4.636, 20.01], ["Mo", 6.741, 3.958, 22.336], ["Mo", 9.006, 0.044, 22.338], ["Mo", 11.254, 3.959, 22.312], ["Mo", 4.492, 0.032, 22.34], ["Si", 6.754, 1.352, 22.311], ["Si", 4.492, 5.274, 22.308], ["Si", 2.237, 1.346, 22.344], ["Si", 9.0, 5.264, 22.314], ["Si", 4.48, 2.635, 22.311], ["Si", 11.24, 6.565, 22.326], ["Si", 8.986, 2.65, 22.308], ["Si", 6.717, 6.561, 22.339], ["H", 3.318, 0.671, 18.886], ["H", 3.476, 0.679, 16.737], ["H", 5.9, 7.063, 18.616], ["H", 6.711, 5.649, 17.05], ["H", 1.421, 0.868, 17.473]]}, "run_times": ["r²SCAN relaxation of a bulk crystal, in our DFT code (3 atoms): 16 s on 16 vCPUs (AMD EPYC).", "r²SCAN relaxation of the bulk crystals on their common plane lattice, in our DFT code (3 atoms): 40 s on 16 vCPUs (AMD EPYC).", "search for the stack's forms with the learned potentials PET-MAD-XS and PET-MAD, 7 runs (122 atoms): 1,460 to 6,812 s each on 16 vCPUs (AMD EPYC, Intel Xeon).", "r²SCAN relaxation of the stack, in our DFT code, 13 runs (122 to 125 atoms): 209 to 1,020 s each on 16 vCPUs (AMD EPYC, Intel Xeon).", "r²SCAN single point of a strained bulk crystal, in our DFT code (3 atoms): 48 s on 16 vCPUs (AMD EPYC).", "r²SCAN single point, in our DFT code, 3 runs (122 atoms): 41 to 43 s each on one H100.", "search for the weakest cut with the learned potentials PET-MAD-XS and PET-MAD, 2 runs (122 atoms): 286 to 331 s each on 16 vCPUs (AMD EPYC, Intel Xeon).", "r²SCAN relaxation of one of the parted halves, in our DFT code, 13 runs (50 to 72 atoms): 39 to 399 s each on 16 vCPUs (AMD EPYC, Intel Xeon).", "r²SCAN single point, in our DFT code, 3 runs (60 to 62 atoms): 684 to 1,448 s each on 16 vCPUs (Intel Xeon).", "PBEsol relaxation of a bulk crystal, in our DFT code (3 atoms): 18 s on 16 vCPUs (AMD EPYC).", "PBEsol single point, in our DFT code, 2 runs (60 to 62 atoms): 248 to 471 s each on 16 vCPUs (AMD EPYC, Intel Xeon).", "RPBE relaxation of a bulk crystal, in our DFT code (3 atoms): 26 s on 16 vCPUs (AMD EPYC).", "RPBE single point, in our DFT code, 2 runs (60 to 62 atoms): 352 to 519 s each on 16 vCPUs (Intel Xeon).", "PBEsol single point, in our DFT code (122 atoms): 25 s on one H100.", "RPBE single point, in our DFT code (122 atoms): 25 s on one H100.", "r²SCAN transmission in our DFT code, 6 runs (242 atoms): 83 to 446 s each on one H100.", "PBEsol transmission in our DFT code, 2 runs (242 atoms): 97 to 291 s each on one H100.", "LAK transmission in our DFT code, 2 runs (242 atoms): 98 to 578 s each on one H100."]}